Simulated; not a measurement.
{"formula": "Hf2ZrSn", "space_group": "P4/mmm", "property": "Mössbauer parameters", "of": {"nucleus": "119Sn"}, "method": {"name": "r²SCAN", "program": "dft", "known_error": "In our tests its isomer shifts missed 27 measured ones by 0.12 mm/s on average, and its splittings were typically a quarter off, and too large for tin(II)."}, "notes": ["The parameters are for atoms at rest. Velocities are for the γ ray of 23.87 keV. The splitting has the sign of eQVzz, for the excited level's tabulated quadrupole moment Q of −132 mb (Stone, IAEA, INDC(NDS)-0833, 2021).", "The isomer shift is against CaSnO₃ or SnO₂, from the density at the nucleus by a straight line that is fitted to the measured shifts of 27 sites. How well it ranks similar crystals hasn't been tested.", "Spin–orbit coupling is left out, which can move the gradients at and beside Hf and Sn. In our tests it moved some heavy elements' by next to nothing, and Bi's in Bi₂Se₃ by over half."], "structure": {"cell": {"a": 4.449, "c": 4.404}, "sites": [["Hf", "2e", 0, 0.5, 0.5], ["Zr", "1a", 0, 0, 0], ["Sn", "1c", 0.5, 0.5, 0]], "relaxed_in": "r²SCAN", "starting_structure": "a calculated one from the Alexandria database"}, "values": {"sites": {"Sn": {"isomer_shift_mm_per_s": 1.4, "quadrupole_splitting_mm_per_s": -0.12, "Vzz_1e21_V_per_m2": 1.46, "asymmetry": 0, "Vzz_axis": "along c"}}}, "ground_state": {"method": "r²SCAN", "program": "dft", "energy_above_hull_meV_per_atom": 71, "magnetic_order": "none"}, "notes_on_the_results": {"notes": ["By Löwdin's projections, Sn's valence shell holds 1.25 s and 3.19 p electrons, of which the p orbital along the axis of Vzz holds 1.06 electrons, and the two across it 1.07 each on average. These counts move charge from anions to cations, so they compare only between sites with like neighbours, and to about 0.03 electron. In our tests an imbalance of under 0.2 electron followed the gradient poorly. In a few test crystals an s electron was worth about +3.6 mm/s of shift, and a p electron −0.4."]}, "run_times": {"this_property": ["r²SCAN single point with electric field gradients (4 atoms, 11,552 k-points): 40 s on 16 vCPUs (Intel Xeon).", "r²SCAN single point with electric field gradients (4 atoms, 4,212 k-points): 45 s on 4 vCPUs (Intel Xeon).", "r²SCAN single point (4 atoms, 2,420 k-points): 32 s on 4 vCPUs (Intel Xeon).", "Together these used 16 vCPU-minutes."]}}